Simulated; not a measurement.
{"film": "amorphous Ga₂O₃", "defect": "one H in an oxygen vacancy", "method": "Plane-wave PAW DFT in VASP 6.6.1, with the potentials In_d, Ga_d_GW, Zn, O and H, at 450 eV, in a periodic amorphous cell of about 72 metal atoms, made self-consistent at the one k-point (¼, ¼, ¼). Each run begins with a rough one in PBEsol, which in a charged cell gives a BRMIX warning, as it starts from neutral atoms. Every run is a single point at a structure that r²SCAN relaxed in our DFT code, in a cell that a learned potential had quenched. A defect's structure is a minimum from a search about one site. It needn't be the lowest there, nor its charge the stable one. The cell has one defect for about 100 O, and a uniform background cancels any charge. Its O are matched to the perfect film's by the least movement, which also names any vacant site, and a distance from the defect is from the nearest of that site and its H. r²SCAN and LAK are meta-GGAs, and HSE06 is a screened hybrid. A quadrupole coupling, as NMR sees it, is C_Q = eQV_zz/h, where V_zz is the largest principal value in size of the electric field gradient at the nucleus, with the atoms at rest and no spin. η is that tensor's asymmetry, from 0 to 1, and near 1 the sign of C_Q means little. Q is 2.85783 for ²H, −25.58 for ¹⁷O, 772 for ¹¹⁵In, 107 for ⁷¹Ga and 122 for ⁶⁷Zn, in mb (Pyykkö, Mol. Phys. 116, 1328, 2018), the last good to 8%. The cores are frozen, so their polarisation is left out. The atoms described are any H, any hydroxyl's O, the nearest metal to any H on metal and, where electrons are trapped, the nearby metal or pair of metals whose spheres gain most s electrons in r²SCAN. Beside an H, those must also match the metals that hold the electrons in our DFT code. If that leaves no O or no metal, the most changed one is added, which is that within 4 Å whose 1s level the defect moves most, up or down. In, Ga and Zn count as bonded to O within 2.65, 2.35 and 2.5 Å, and to H within 2.45, 2.2 and 2.25, and H to O within 1.3.", "film's_making": "The film is modelled by 8 cubic, periodic and stoichiometric cells of 180 atoms, with no surface and no hydrogen of their own. A learned potential cooled each from a melt, at 10 K/ps from 1,900 to 700 K, at no pressure. r²SCAN relaxed the cells to zero pressure, though a cube keeps a shear stress of about 1 GPa, and aged them: it put a vacancy (neutral, and +2) or a proton at each O, or a hydride beside each metal atom, relaxed, undid that and relaxed again, and kept any form that was over 0.04 eV lower with no O–O or metal–metal bond. A wider search can still find lower ones. A sputtered or ALD film isn't made so, and its structure may differ.", "known_errors": "Against PySCF's r²SCAN with all electrons in 11 small molecules, the gradients at In, Ga and Zn were on average 10 to 12% too small with the usual potentials, and 2 to 4% with semicore ones, which free the next s and p shells. With either they were about 4% too small at O, and 3% too large at H. In four cells of amorphous InGaZnO₄, semicore potentials raised In's by 10%, Ga's by 9% and Zn's by 4%. No value here is corrected for that. In five defects' cells with the usual potentials, a cutoff of 600 eV or four k-points moved an element's in r²SCAN by under 1% on average. No larger cell was tried, and no second code has repeated a film.", "lab_check": "Against seven measured couplings of Zn, Ga and O in crystalline oxides and hydroxides, r²SCAN's median miss was 20%, which misses our bar of 15%, LAK's 20% and HSE06's 18%. r²SCAN's were 20 to 26% too small at three Ga, 43% at the one Zn, and up to 17% too large at three O. With semicore potentials, which we tried afterwards, its median miss was 18%. We found none at In or H, or in a film.", "series": "Quadrupole couplings: single H atoms in oxygen vacancies in amorphous Ga₂O₃", "cell": {"name": "cell 1, site 108", "atoms_with_no_defect": "Ga72 O108", "side_Å": 12.95, "film's_density_g/cm³": 5.26}, "charge": "+1", "hydrogen_is": "H on metal", "metals_about_the_vacant_site_in_the_perfect_film": "Ga3", "atoms_within_4_Å_of_the_defect_or_described_below,_by_their_numbers_in_this_cell,_xyz_in_Å": "the vacant site: 0.13 0.14 -0.14; H 179: 0.00 0.00 0.00; Ga 55: 0.33 -0.68 1.46; Ga 56: -1.38 0.37 -1.17; O 98: -0.20 1.24 -2.30; O 148: 1.98 0.70 1.43; Ga 28: 1.57 1.49 -1.84; O 160: -1.65 -1.20 1.64; O 73: -2.45 1.02 0.24; O 161: -1.66 -1.47 -1.63; O 108: 1.19 2.78 -0.57; O 93: 1.01 -2.53 -1.23; O 89: 1.08 -2.40 1.51; Ga 33: 1.60 2.51 1.19; O 91: 2.19 -0.12 -2.46; O 149: 0.03 0.01 3.16; Ga 1: -2.55 0.37 2.02; Ga 21: -0.77 -3.09 -1.33; Ga 62: 2.06 -3.21 0.12; O 106: -2.72 0.84 -2.57; Ga 34: 1.86 -2.03 -2.88; O 116: -1.54 -3.67 0.31", "nuclei": [{"nucleus": "²H of atom 179", "is": "an H on metal", "neighbours_(and_how_many_O_each_metal_has)": "Ga at 1.64 Å (4 O), Ga at 1.85 Å (4 O); nearest O at 2.54 and 2.62 Å", "C_Q_MHz": {"r²SCAN": 0.081, "LAK": 0.084, "HSE06": 0.084}, "η": {"r²SCAN": 0.17, "LAK": 0.17, "HSE06": 0.17}}, {"nucleus": "¹⁷O of atom 98", "is": "the most changed O within 4 Å", "neighbours_(and_how_many_O_each_metal_has)": "Ga at 1.83 Å (4 O), Ga at 1.84 Å (4 O), Ga at 1.86 Å (4 O)", "from_the_defect_Å": 2.45, "in_the_perfect_film": "Ga at 1.79 Å (4 O), Ga at 1.85 Å (4 O), Ga at 1.90 Å (5 O)", "moved_from_there_Å": 0.12, "in_the_perfect_film_in_r²SCAN": {"C_Q_MHz": 5.29, "η": 0.74}, "C_Q_MHz": {"r²SCAN": 6.16, "LAK": 5.67, "HSE06": 6.41}, "η": {"r²SCAN": 0.48, "LAK": 0.52, "HSE06": 0.46}}, {"nucleus": "⁷¹Ga of atom 55", "is": "the nearest metal to an H on metal", "neighbours": "O at 1.86, 1.88, 2.05 and 2.15 Å; H at 1.64 Å; nearest metal Ga at 3.07 Å", "from_the_defect_Å": 1.64, "in_the_perfect_film": "O at 1.81, 1.86, 1.88, 2.03 and 2.25 Å; nearest metal Ga at 3.07 Å", "moved_from_there_Å": 0.01, "in_the_perfect_film_in_r²SCAN": {"C_Q_MHz": 21.5, "η": 0.89}, "C_Q_MHz": {"r²SCAN": 15.0, "LAK": 15.5, "HSE06": 15.5}, "η": {"r²SCAN": 0.89, "LAK": 0.86, "HSE06": 0.86}}], "other_atoms_within_4_Å": {"columns": "the atom (and its neighbours), its distance from the defect in Å, C_Q in MHz in the perfect film in r²SCAN, the same here in r²SCAN, LAK and HSE06, and η here in r²SCAN", "rows": ["Ga 56 (4 O and 1 H, was 5 O) 1.85 11.8 -13.7 -13.8 -14.3 0.57", "O 148 (Ga3) 2.49 5.01 5.63 5.24 5.85 0.17", "Ga 28 (4 O) 2.61 -25.5 -27.7 -27.7 -29.1 0.87", "O 160 (Ga3) 2.62 6.55 6.60 6.21 6.77 0.27", "O 73 (Ga3) 2.67 5.14 5.70 5.29 5.85 0.51", "O 161 (Ga3) 2.75 6.11 6.49 6.08 6.70 0.54", "O 108 (Ga3) 2.88 6.82 6.59 6.27 6.69 0.28", "O 93 (Ga3) 2.99 6.04 5.64 5.25 5.82 0.23", "O 89 (Ga3) 3.04 6.12 6.19 5.87 6.38 0.55", "Ga 33 (4 O) 3.09 -12.9 -13.1 -13.1 -13.5 0.57", "O 91 (Ga3) 3.11 5.74 6.14 5.81 6.29 0.97", "O 149 (Ga3) 3.16 6.84 6.77 6.43 6.92 0.16", "Ga 1 (4 O) 3.28 19.2 22.5 22.5 23.2 0.68", "Ga 21 (4 O) 3.45 14.5 15.5 15.5 15.9 0.56", "Ga 62 (4 O) 3.81 -13.5 -14.2 -14.1 -14.7 0.69", "O 106 (Ga3, was Ga4) 3.82 -3.56 -3.15 -3.04 -3.25 0.82", "Ga 34 (5 O) 3.89 9.3 10.6 10.6 11.0 0.49", "O 116 (Ga3) 3.99 5.97 5.99 5.65 6.18 0.76"]}, "run_times": ["r²SCAN ground state, with core levels and field gradients, in VASP, 2 runs (180 atoms): 492 to 790 s each on 16 vCPUs (AMD EPYC).", "LAK ground state, with core levels and field gradients, in VASP (180 atoms): 1,031 s on 16 vCPUs (AMD EPYC).", "HSE06 ground state, with core levels and field gradients, in VASP (180 atoms): 2,976 s on 16 vCPUs (Intel Xeon)."]}